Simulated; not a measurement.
{"title": "Li dissolved in ZrN", "series": ["Guests in ZrN, between the sites", "Guests in ZrN, on the Zr site", "Li in conducting nitrides, between the sites", "Li in conducting nitrides, on a metal's site"], "method": "Plane-wave PAW DFT in our DFT code, in a neutral periodic cell of the ideal crystal, of fixed size, at 0 K, with no zero-point energy or spin–orbit coupling. The learned potential PET-OMat-S 1.0 proposed starting structures, and gives none of the values. r²SCAN relaxed them with quicker settings: a 2×2×2 k-mesh, a smearing of 0.2 eV, coarser grids, larger cores for a host's late metals, and plane waves that fade out around 390 eV. r²SCAN's energies are single points at those structures, on a 6×6×6 mesh (interpolated from a coarser one) with that cutoff at 510 eV and a search for lower electronic and magnetic states, and are extrapolated from a smearing of 0.1 eV to none. PBEsol, RPBE and optB86b-vdW gave single points on the coarse mesh, with spin only where r²SCAN has moments and with those structures stretched to each one's own lattice, and take r²SCAN's correction for the mesh.", "definitions": "A solution energy is that of putting one guest atom in the crystal, and is positive where that costs energy. The guest comes from body-centred cubic Li. A removed host atom goes to a reservoir at either of two limits. Each is where the host meets that pure element (hexagonal close-packed Zr; N₂ gas) or, if that comes first, where the other element's vacancies cost nothing. Each method has its own limits, which are named as in r²SCAN. These are outer bounds, which ignore antisites, the host's other compounds and any that the guest would form. A relaxation volume is by how much the defect would swell a free crystal, from the cell's pressure. The strain energy is roughly what that swelling would take off the solution energy, and hasn't been taken off. A route's highest saddle includes the making of any vacancy, and so is its activation energy in equilibrium, along its easiest direction. Routes and sites that aren't listed aren't compared, and may be lower.", "known_errors": "These solution energies haven't been checked against measurements. Interstitials' barriers in compounds haven't been checked against measurements. In compounds, activation energies were on average 51% off the measured ones, and 9 of 10 were too high. That misses our mark for the values. In tests, a final mesh 1.6 times as dense moved 9 solution energies by 0.03 eV on average (0.9% of their size, and 0.06 eV at most). Cells of twice the size moved 15 solution energies by 0.05 eV on average (1.4% of their size, and 0.19 eV at most). VASP in our DFT code's place moved 9 solution energies by 0.01 eV on average (0.3% of their size, and 0.03 eV at most).", "host": {"name": "ZrN", "structure": "rock salt", "space_group": "Fm-3m (225)", "r²SCAN lattice constants, Å": [4.586, 4.586, 4.586], "r²SCAN bulk modulus, GPa": 262, "supercell": "128 sites, at least 12.97 Å from their images", "formation energy, eV per atom": {"r²SCAN": -1.94, "PBEsol": -1.94, "RPBE": -1.54, "optB86b-vdW": -1.95}, "r²SCAN mean Bader charges, e": {"Zr": 1.98, "N": -1.98}, "r²SCAN chemical potentials, in eV from the pure elements'": {"Zr-rich (where N vacancies cost nothing)": {"Zr": -0.4, "N": -3.48}, "N-rich (where Zr vacancies cost nothing)": {"Zr": -2.62, "N": -1.26}}}, "sites": {"on the Zr site": {"solution energy, eV": {"against pure Zr": {"r²SCAN": 1.02, "PBEsol": 1.6, "RPBE": 1.0, "optB86b-vdW": 1.4}, "Zr-rich (where N vacancies cost nothing)": {"r²SCAN": 0.62, "PBEsol": 1.13, "RPBE": 0.54, "optB86b-vdW": 1.0}, "N-rich (where Zr vacancies cost nothing)": {"r²SCAN": -1.6, "PBEsol": -1.85, "RPBE": -1.43, "optB86b-vdW": -1.82}}, "agreement": "r²SCAN, PBEsol, RPBE and optB86b-vdW put its value against pure Zr from 1.00 to 1.60 eV, a spread of 59% of r²SCAN's value.", "in r²SCAN": {"guest's nearest atoms' distances, Å": {"N": [2.31, 2.31, 2.32, 2.32, 2.32, 2.32]}, "guest's Bader charge, e": 0.9, "guest's Bader volume, Å³": 3.1, "guest's moment, μB": 0.0, "relaxation volume, Å³": -3.4, "those distances in the perfect crystal, Å": {"N": [2.29, 2.29, 2.29, 2.29, 2.29, 2.29]}, "guest's distance from the site, Å": 0.0, "largest move of a host atom, Å": 0.05, "strain energy of the fixed cell, eV": 0.01, "atoms around the guest (x y z from it, Å)": "N 0.00 -2.31 0.00; N 2.31 0.00 0.00; N 0.00 0.00 2.32; N 0.00 0.00 -2.32; N 0.00 2.32 0.00; N -2.32 0.00 0.00; Zr 2.26 -2.26 0.00; Zr 0.00 -2.26 2.26; Zr 2.26 0.00 -2.26; Zr 0.00 2.26 -2.26; Zr -2.26 2.26 0.00; Zr -2.26 0.00 2.26; Zr 0.00 -2.26 -2.26; Zr -2.26 -2.26 0.00; Zr 2.26 2.26 0.00; Zr 2.26 0.00 2.26; Zr -2.26 0.00 -2.26; Zr 0.00 2.26 2.26"}}, "added, as an interstitial": {"solution energy, eV": {"r²SCAN": 4.1, "PBEsol": 4.04, "RPBE": 4.06, "optB86b-vdW": 4.0}, "agreement": "r²SCAN, PBEsol, RPBE and optB86b-vdW put it from 4.00 to 4.10 eV, a spread of 2% of r²SCAN's value.", "in r²SCAN": {"form": "The guest lies off the sites, 1.98 Å from the nearest.", "guest's nearest atoms' distances, Å": {"N": [1.92, 1.92, 1.92, 1.92], "Zr": [2.23, 2.23, 2.23, 2.23]}, "guest's Bader charge, e": 0.79, "guest's Bader volume, Å³": 2.1, "guest's moment, μB": 0.0, "relaxation volume, Å³": 7.5, "atoms around the guest (x y z from it, Å)": "N 1.11 1.11 -1.11; N -1.11 1.11 1.11; N 1.11 -1.11 1.11; N -1.11 -1.11 -1.11; Zr 1.28 -1.29 -1.29; Zr -1.29 1.28 -1.29; Zr -1.29 -1.29 1.28; Zr 1.29 1.29 1.29", "strain energy of the fixed cell, eV": 0.03}}}, "compared": {"Zr-rich (where N vacancies cost nothing)": {"lowest of these sites": {"r²SCAN": "Zr site", "PBEsol": "Zr site", "RPBE": "Zr site", "optB86b-vdW": "Zr site"}, "each route's highest saddle over the guest on its lowest site, eV": {"as an interstitial": {"r²SCAN": 4.9, "PBEsol": 4.39, "RPBE": 4.87, "optB86b-vdW": 4.46}, "by Zr vacancies": {"r²SCAN": 5.61, "PBEsol": 6.46, "RPBE": 5.12, "optB86b-vdW": 6.24}}, "lowest of these routes": {"r²SCAN": "as an interstitial", "PBEsol": "as an interstitial", "RPBE": "as an interstitial", "optB86b-vdW": "as an interstitial"}}, "N-rich (where Zr vacancies cost nothing)": {"lowest of these sites": {"r²SCAN": "Zr site", "PBEsol": "Zr site", "RPBE": "Zr site", "optB86b-vdW": "Zr site"}, "each route's highest saddle over the guest on its lowest site, eV": {"as an interstitial": {"r²SCAN": 7.12, "PBEsol": 7.37, "RPBE": 6.84, "optB86b-vdW": 7.28}, "by Zr vacancies": {"r²SCAN": 3.39, "PBEsol": 3.49, "RPBE": 3.15, "optB86b-vdW": 3.42}}, "lowest of these routes": {"r²SCAN": "by Zr vacancies", "PBEsol": "by Zr vacancies", "RPBE": "by Zr vacancies", "optB86b-vdW": "by Zr vacancies"}}}, "run_times": ["r²SCAN relaxation of the perfect supercell, in our DFT code (128 atoms): 57 s on 16 vCPUs (AMD EPYC).", "r²SCAN single points at the full cutoff, on the fine mesh with a search for lower electronic states, and on the coarse mesh, in our DFT code, 4 runs (128 to 129 atoms): 1,031 to 1,279 s each on 16 vCPUs (Intel Xeon).", "single points in PBEsol, RPBE, optB86b-vdW, in our DFT code, 3 runs (128 to 129 atoms): 121 to 906 s each on 8 vCPUs (AMD EPYC, Intel Xeon).", "relaxations of a reference crystal or molecule in each functional, in our DFT code, 8 runs (2 atoms): 4 to 15 s each on 8 vCPUs (AMD EPYC).", "a search for single sites' forms with the learned potential PET-OMat-S 1.0, which only proposes structures (128 atoms): 56 s on 4 vCPUs (AMD EPYC).", "r²SCAN relaxations of one site, in our DFT code (128 atoms): 257 s on 8 vCPUs (Intel Xeon).", "a search for forms and paths with the learned potential PET-OMat-S 1.0, which only proposes structures (129 atoms): 200 s on 8 vCPUs (Intel Xeon).", "a stretch of the search for the lowest path, which is many r²SCAN relaxations and elastic bands, in our DFT code (129 atoms): 895 s on 16 vCPUs (Intel Xeon)."]}